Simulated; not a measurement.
{"formula": "Ca3In2Si3O12", "space_group": "Ia-3d", "property": "elastic stiffness", "method": {"name": "r²SCAN, from the stresses under strains of about 1% with the atoms relaxed, at 0 K", "program": "dft", "known_error": "In our tests of r²SCAN on semiconductors and insulators without moments, the bulk modulus was typically 6% from the measured one (167 crystals), and the shear modulus 4%, mostly too high (57)."}, "notes": ["The constants are the independent ones, in Voigt's notation.", "The first three moduli are a polycrystal's, as Hill's means of Reuss's and Voigt's bounds, and they give the sound speeds and the Debye temperature. The hydrostatic bulk modulus is a single crystal's, in the limit of zero pressure. The minimum conductivity is Cahill's estimate of what vibrations alone would carry in the same solid fully disordered, at high temperature, and isn't the crystal's.", "An elastically stable crystal can still have unstable vibrations.", "The remaining notes are on the crystal's structure and ground state.", "The gap in r²SCAN is typically 20 to 30% too narrow, by our tests."], "structure": {"cell": {"a": 12.331}, "sites": [["Ca", "24c", 0.125, 0, 0.25], ["In", "16a", 0, 0, 0], ["Si", "24d", 0.375, 0, 0.25], ["O", "96h", 0.0404, 0.0528, 0.6611]], "relaxed_in": "r²SCAN", "starting_structure": "a calculated one from the Materials Project"}, "values": {"bulk_modulus_GPa": 143, "shear_modulus_GPa": 71.0, "young_modulus_GPa": 183, "poisson_ratio": 0.29, "elastically_stable": true, "elastic_constants_GPa": {"C11": 257, "C12": 86.1, "C44": 62.7}, "density_g_per_cm3": 4.44, "hydrostatic_bulk_modulus_GPa": 143, "bulk_modulus_bounds_GPa": [143, 143], "shear_modulus_bounds_GPa": [70.2, 71.8], "universal_anisotropy_index": 0.11, "bulk_over_shear_modulus": 2.01, "young_moduli_along_x_y_z_GPa": [214, 214, 214], "linear_compressibilities_along_x_y_z_per_TPa": [2.33, 2.33, 2.33], "longitudinal_sound_speed_km_per_s": 7.32, "transverse_sound_speed_km_per_s": 4.0, "mean_sound_speed_km_per_s": 4.46, "debye_temperature_K": 585, "minimum_lattice_thermal_conductivity_W_per_m_K": 1.7}, "ground_state": {"method": "r²SCAN", "program": "dft", "energy_above_hull_meV_per_atom": 0, "magnetic_order": "none"}, "run_times": {"this_property": ["r²SCAN relaxation in a fixed cell for the elastic constants, 3 runs (80 atoms, 3×3×3 k-mesh): from 24 s (2 steps) to 88 s (5 steps) on 16 vCPUs (AMD EPYC), summing to 2.9 min."]}}